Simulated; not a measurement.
{"formula": "CsErVBr6", "space_group": "P312", "property": "magnetic ground state among collinear orders", "method": {"name": "r²SCAN+U+rVV10 (U = 1 eV on V)", "program": "our DFT code", "known_error": "On oxides and halides with a U in our tests, it told rightly whether a magnet has a net moment or is an antiferromagnet in 158 of 184, missed measured ordered moments by 0.3 μB on average, and gave an order to 10 of 11 that really have none. Its competing phases and elements may have used any of our builds. Put on one zero, their energies agreed within 0.13 meV per atom in nine of ten, but about one magnetic run in fifty ended in another state."}, "notes": ["The moments are spins alone, and a site's is that within a sphere whose radius is about 0.4 of its atom's shortest bond.", "Er is calculated as trivalent, with its 4f electrons held in the core, so their moment and levels are left out. Its PAW file is pslibrary's, regenerated with an added f projector that was set by agreement with VASP.", "In our tests on five chlorides and bromides, the gap in r²SCAN with a U was up to 1.5 eV too narrow."], "caution": "Some of these results are doubtful; see the notes after them.", "structure": {"cell": {"a": 6.909, "c": 8.206}, "sites": [["Cs", "1a", 0, 0, 0], ["Er", "1d", "1/3", "2/3", 0.5], ["V", "1f", "2/3", "1/3", 0.5], ["Br", "6l", 0.3666, 0.0115, 0.3099]], "relaxed_in": "r²SCAN+U+rVV10 (U = 1 eV on V)", "starting_structure": "a calculated one from the Alexandria database"}, "values": {"magnetic_order_without_4f_moments": "ferromagnetic", "kind_of_order_is_decided_in_this_method": false, "net_moment_without_4f_moments_μB_per_formula_unit": 3.0, "magnetisation_without_4f_moments_T": 0.1, "site_moments_without_4f_moments_μB": {"V": 2.59}, "list_of_orders": [{"order": "spins opposed in none of the V–V pairs at 6.91 Å and all at 8.21 Å", "energy_meV_per_magnetic_atom": 0.0}, {"order": "parallel spins", "energy_meV_per_magnetic_atom": 0}, {"order": "spins opposed in 2/3 of the V–V pairs at 6.91 Å and all at 8.21 Å", "energy_meV_per_magnetic_atom": 0.2}, {"order": "spins opposed in 2/3 of the V–V pairs at 6.91 Å and none at 8.21 Å", "energy_meV_per_magnetic_atom": 0.2}]}, "ground_state": {"method": "r²SCAN+U+rVV10", "program": "our DFT code", "energy_above_hull_meV_per_atom": 46}, "notes_on_the_results": {"notes": ["By their coarse meshes of k-points, the list's energies can be several meV off.", "The magnetic order is undecided, since the lowest states are too close to rank with confidence. One of them has opposed spins and no net moment, and the values are for another.", "This is the lowest state found from five collinear starts. The list's distances and energies, per V, are from rougher runs with fewer k-points, on the structure relaxed from parallel spins. With the full k-points, and relaxed only where that promised a gain, the best other state lies within 0.1 meV per V of it. In the rougher runs, an opposed order at +0.2 meV per V has a gap in r²SCAN+U+rVV10 that is 0.08 eV wider than parallel spins'. The list leaves out the state without moments, which lies at +3090."]}}